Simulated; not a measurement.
{"formula": "FeAsO4", "space_group": "P-1", "property": "orbital make-up of the electronic states", "method": {"name": "r²SCAN+U (U = 2.5 eV on Fe), with Löwdin's projections of the states", "program": "our DFT code", "known_error": "In our tests on eleven compounds of Cr to Ni, VASP's U, which acts on other orbitals than our DFT code's, gave the d states 1 to 9 points more of the valence edge, in one made the lowest empty state another band's, and moved the d states' centre up by up to 0.4 eV and the anion's p down by up to 0.6 in the five where those were compared, while another choice of orbitals often changes a share by 10 to 60% of itself."}, "notes": ["Our DFT code projects the states on free atoms' orbitals, made orthogonal by Löwdin's method, and our own script averages over energy, so counts and shares are approximate.", "A shell's centre is the mean energy of the middle 80% of its filled states, over all its element's atoms, and its marks are the means around their 10% and 90% points. Its count includes its share of the bonds, so a formally empty shell has one too.", "What a shell has below the lowest energy that is counted, as in the 2s bands of N, O and F, is left out, so its count can be short.", "Energies are from the valence-band top, and states are counted down to −12 eV, or −17 for As 4s. A shell may have gaps between its marks, so its centre is a mean and needn't be a level. Weight in a distant band can pull a mark far out, and the centre too.", "The U lowers the filled states of the shell that it acts on and raises the empty ones, so these figures depend on its size.", "The shares of the highest filled and the lowest empty state are means over any states that are degenerate with them. Those within 0.3 eV can differ, since a flatter band nearby can outweigh that state.", "The rest of the states lies in shells that aren't named, such as most elements' outer s, or in no orbital, as between the atoms. Most metals' empty p shells aren't projected on, so their neighbours' counts and shares take in part of that weight.", "The remaining notes are on the crystal's structure and ground state.", "In our tests on oxides, the gap in r²SCAN with a U missed measured ones by 0.5 eV on average, and was about as often too wide as too narrow.", "r²SCAN+U can choose the wrong magnetic order, or give one to a crystal that really has none."], "values": {"filled_shells": {"Fe 3d": {"electrons_per_atom": 5.6, "centre_eV": -5.26, "lower_mark_eV": -6.9, "upper_mark_eV": -1.4}, "As 4s": {"electrons_per_atom": 0.5, "centre_eV": -8.63, "lower_mark_eV": -9.1, "upper_mark_eV": -5.9}, "As 4p": {"electrons_per_atom": 1.1, "centre_eV": -4.64, "lower_mark_eV": -6.5, "upper_mark_eV": -2.1}, "O 2p": {"electrons_per_atom": 5.0, "centre_eV": -2.39, "lower_mark_eV": -6.3, "upper_mark_eV": -0.4}}, "shares_within_0.3_eV_of_the_valence_band_top_percent": {"O 2p": 85, "Fe 3d": 12, "As 4p": 1, "the rest": 2}, "shares_within_0.3_eV_of_the_conduction_band_bottom_percent": {"Fe 3d": 87, "O 2p": 9, "As 4s": 1, "As 4p": 1, "the rest": 2}, "shares_of_the_highest_filled_state_percent": {"O 2p": 84, "Fe 3d": 13, "the rest": 2}, "shares_of_the_lowest_empty_state_percent": {"Fe 3d": 82, "O 2p": 8, "As 4s": 5, "As 4p": 1, "the rest": 5}}, "structure": {"cell": {"a": 5.308, "b": 5.394, "c": 6.503, "alpha": 72.18, "beta": 86.59, "gamma": 68.7}, "sites": [["Fe", "2i", 0.2066, 0.2616, 0.2009], ["As", "2i", 0.167, 0.1323, 0.725], ["O", "2i", 0.0834, 0.3593, 0.8774], ["O", "2i", 0.1087, 0.9446, 0.293], ["O", "2i", 0.2594, 0.2873, 0.4846], ["O", "2i", 0.4223, 0.844, 0.865]], "relaxed_in": "r²SCAN+U (U = 2.5 eV on Fe)", "starting_structure": "a guess, made by putting other elements into another crystal's structure, and relaxing or resizing it with learned potentials"}, "ground_state": {"method": "r²SCAN+U", "program": "our DFT code", "energy_above_hull_meV_per_atom": 0, "magnetic_order": "antiferromagnetic"}, "run_times": {"this_property": ["Our DFT code, r²SCAN+U single point with density of states (24 atoms, 80 k-points, 616-point k-mesh for the density of states, spin-polarised): 1.7 min on 16 vCPUs (AMD EPYC)."]}}